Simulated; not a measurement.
{"formula": "ErHSe", "space_group": "P-6m2", "property": "electric field gradients and quadrupole couplings", "method": {"name": "r²SCAN", "program": "our DFT code", "known_error": "In our tests on 74 crystals, 83 quadrupole couplings of various elements lay typically 10% from the measured ones, and within 25% four times in five, though small ones can be far off."}, "notes": ["The gradients are for atoms at rest. Vzz is the tensor's principal value of largest size. A coupling is the size of eQVzz/h, for the isotope's tabulated quadrupole moment Q (Stone, IAEA, INDC(NDS)-0833, 2021).", "Our tests had no ²H.", "Any hyperfine field from the 4f moments of Er is left out.", "The remaining notes are on the crystal's structure and ground state.", "Er is calculated as trivalent, with its 4f electrons held in the core, so their moment and levels are left out. Its PAW file is pslibrary's, regenerated with an added f projector that was set by agreement with VASP.", "The gap in r²SCAN is usually too narrow, but the 4f levels that are left out, above all Pr's and Tb's, can really lie inside a wide gap, and make the real one narrower still."], "caution": "The crystal's structure or ground state is in some doubt; see the notes after the results.", "values": {"sites": {"Er": {"Vzz_1e21_V_per_m2": null}, "H": {"Vzz_1e21_V_per_m2": -0.5, "asymmetry": 0.0, "Vzz_axis": "along c", "isotope": "2H", "quadrupole_coupling_size_MHz": 0.035, "highest_NQR_line_MHz": 0.026}, "Se": {"Vzz_1e21_V_per_m2": 4.86, "asymmetry": 0.0}}}, "structure": {"cell": {"a": 3.784, "c": 3.869}, "sites": [["Er", "1a", 0, 0, 0], ["H", "1c", "1/3", "2/3", 0], ["Se", "1f", "2/3", "1/3", 0.5]], "relaxed_in": "r²SCAN", "starting_structure": "a calculated one from the Materials Project"}, "ground_state": {"method": "r²SCAN", "program": "our DFT code", "energy_above_hull_meV_per_atom": 0, "magnetic_order_without_4f_moments": "none"}, "notes_on_the_results": {"notes": ["In 10²¹ V/m², Vzz comes out as +6.45 (asymmetry 0.00) at Er. That isn't given as a value, since the 4f electrons are frozen as a round shell, which leaves out their own gradient.", "The remaining notes are on the crystal's structure and ground state.", "Learned potentials relaxed some other structures of this formula and put them higher, and DFT didn't calculate them, so one may still be lower."]}, "run_times": {"this_property": ["Our DFT code, r²SCAN single point with electric field gradients (3 atoms, 10×10×10 k-mesh): 2 s on 4 vCPUs (AMD EPYC)."]}}